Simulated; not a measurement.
{"formula": "Cs2Ag2MgBr6", "space_group": "R-3m", "property": "refractive index and optical absorption", "method": {"name": "r²SCAN+rVV10 by independent particles, moved to HSE06's gap, without excitons, local fields, phonons or spin–orbit coupling", "program": "dft", "known_error": "In our tests on 54 crystals with direct gaps over 1.2 eV, it missed the refractive index measured below the gap by 3% on average, while Abbe numbers were about a quarter too high, and absorption near the edge was often only half the measured."}, "notes": ["The onsets share the error of HSE06's gap. In our tests on 80 compounds of Cu or Ag, HSE06 missed the measured gap by 0.35 eV on average, and was usually too narrow.", "The remaining notes are on the crystal's structure and ground state.", "r²SCAN+rVV10 puts Cu's and Ag's filled d levels too high, so such a compound's gap is typically 1 to 2 eV too narrow, and can close."], "caution": "Some of these results are doubtful; see the notes after them.", "values": {"refractive_index_at_long_wavelengths": 1.85, "electronic_permittivity": 3.41, "refractive_index_at_589_nm": 1.9, "refractive_index_at_589_nm_by_polarisation": {"across c": 1.93, "along c": 1.83}, "birefringence_at_long_wavelengths": 0.078, "birefringence_at_589_nm": 0.099, "abbe_number": 20, "onset_of_direct_absorption_at_1_per_μm_eV": 3.25, "onset_above_band_gap_eV": 0.07, "onset_of_direct_absorption_at_10_per_μm_eV": 4.64, "direct_absorption_at_589_nm_per_μm": 0, "efficiency_of_an_ideal_solar_cell_0.5_μm_thick_by_direct_absorption_percent": 2.5}, "structure": {"cell": {"a": 8.053, "c": 19.495}, "sites": [["Cs", "6c", 0, 0, 0.241], ["Ag", "6c", 0, 0, 0.4263], ["Mg", "3a", 0, 0, 0], ["Br", "18h", 0.1494, 0.8506, 0.0849]], "relaxed_in": "r²SCAN+rVV10", "starting_structure": "a calculated one from the Alexandria database"}, "ground_state": {"method": "r²SCAN+rVV10", "program": "dft", "energy_above_hull_meV_per_atom": 74, "magnetic_order": "none"}, "notes_on_the_results": {"notes": ["Every transition is moved up by 0.69 eV, which makes the least direct gap 3.17 eV, as in HSE06. That is also its band gap.", "The transition across r²SCAN+rVV10's least direct gap, at Γ, is forbidden or nearly so: its Kane energy 2|p|²/m is under 0.01 eV. The first transition at that point whose mean Kane energy is 1 eV or more lies 0.05 eV higher.", "Some polarisation reaches 1 per μm at 3.23 eV, and at 4.02 eV all of them do, a spread of 0.79 eV. By axis, it is first reached at 3.23 eV across c and 4.02 eV along c.", "Up to 10 eV, the mean ε₂, smoothed by 0.1 eV, has peaks of 1.8 at 5.6 eV, 4.3 at 7.7 eV and 4.1 at 9.1 eV.", "Sunlight (AM1.5G) offers 1.1 mA/cm² above the band gap of 3.17 eV, of which a film 500 nm thick on a mirror, with no reflection at its front, absorbs 0.9. With only the radiative loss of a perfect absorber with that gap, a film's efficiency would be 2.5%.", "Spin–orbit coupling, which is left out, narrows the band gap by 0.06 eV, and may move the onsets by as much."]}, "run_times": {"this_property": ["HSE06 single point with band energies (11 atoms, 3×3×3 k-mesh, bands at 3 k-points): 21 s on 16 vCPUs (Intel Xeon).", "r²SCAN+rVV10 single point with independent-particle optics (11 atoms, 4×4×4 k-mesh, 117 bands, k·p interpolation between the k-points): 54 s on 4 vCPUs (Intel Xeon).", "r²SCAN+rVV10 single point with independent-particle optics (11 atoms, 4×4×4 k-mesh, 1 k-point for the optics, 23 empty bands): 31 s on 4 vCPUs (Intel Xeon).", "Together these used 11 vCPU-minutes."]}}